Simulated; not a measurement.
{"formula": "La2Ni12P5", "space_group": "P2_1/m", "property": "orbital make-up of the electronic states", "method": {"name": "r²SCAN, with Löwdin's projections of the states", "program": "our DFT code", "known_error": "In our tests on 61 crystals, our DFT code and VASP agreed within 0.05 eV on a centre and 1 point on a share nine times in ten, but another choice of orbitals often changes a share by 10 to 60% of itself, and typically moves a centre by 0.1 eV, or by 0.3 for an early metal's d and 0.7 for a metal's p."}, "notes": ["Our DFT code projects the states on free atoms' orbitals, made orthogonal by Löwdin's method, and our own script averages over energy, so counts and shares are approximate.", "A shell's centre is the mean energy of the middle 80% of its filled states, over all its element's atoms, and its marks are the means around their 10% and 90% points. Its count includes its share of the bonds, so a formally empty shell has one too.", "Energies are from the Fermi level, and states are counted down to −12 eV, or −17 for La 5d and P 3p. A shell may have gaps between its marks, so its centre is a mean and needn't be a level. Weight in a distant band can pull a mark far out, and the centre too.", "Densities of states are of both spins, and are converged to about 5%, except beside narrow peaks and in dips. Those at the Fermi level are averaged over about 0.1 eV, so beside a steep edge they take in its tail.", "The rest of the states lies in shells that aren't named, such as most elements' outer s, or in no orbital, as between the atoms. Most metals' empty p shells aren't projected on, so their neighbours' counts and shares take in part of that weight.", "The d shell of La is wide enough to take in part of the neighbours' states, so its weight in the filled states and at the Fermi level can be too high.", "The f shell of La is empty in the free atom, so its count is mixed in from other states, and its weight in the filled states and at the Fermi level depends much on the projection."], "values": {"filled_shells": {"La 5d": {"electrons_per_atom": 2.4, "centre_eV": -3.21, "lower_mark_eV": null, "upper_mark_eV": -0.7}, "La 4f": {"electrons_per_atom": 0.2, "centre_eV": -2.1, "lower_mark_eV": -5.4, "upper_mark_eV": -0.4}, "Ni 3d": {"electrons_per_atom": 8.8, "centre_eV": -2.21, "lower_mark_eV": -4.2, "upper_mark_eV": -0.8}, "P 3p": {"electrons_per_atom": 3.8, "centre_eV": -5.25, "lower_mark_eV": -7.1, "upper_mark_eV": -1.8}}, "states_at_the_fermi_level_per_eV_per_atom": 0.67, "mean_states_per_eV_per_atom_in_ranges_from_the_fermi_level": {"−1.5 to 0 eV": 1.17, "−0.3 to 0 eV": 0.66, "0 to 0.3 eV": 0.66, "0 to 1.5 eV": 0.46}, "shares_at_the_fermi_level_percent": {"Ni 3d": 69, "P 3p": 16, "La 5d": 7, "La 4f": 1, "the rest": 7}, "states_at_the_fermi_level_per_eV_per_atom_of_its_element": {"La 5d": 0.44, "La 4f": 0.081, "Ni 3d": 0.74, "P 3p": 0.4}}, "structure": {"cell": {"a": 10.892, "b": 3.663, "c": 13.077, "beta": 107.88}, "sites": [["La", "2e", 0.2216, 0.25, 0.184], ["La", "2e", 0.2514, 0.25, 0.6874], ["Ni", "2e", 0.2015, 0.25, 0.4174], ["Ni", "2e", 0.2144, 0.25, 0.9396], ["Ni", "2e", 0.4275, 0.25, 0.5131], ["Ni", "2e", 0.4345, 0.25, 0.9492], ["Ni", "2e", 0.5078, 0.25, 0.1589], ["Ni", "2e", 0.5132, 0.25, 0.3504], ["Ni", "2e", 0.6524, 0.25, 0.6342], ["Ni", "2e", 0.6544, 0.25, 0.9378], ["Ni", "2e", 0.9042, 0.25, 0.1942], ["Ni", "2e", 0.9188, 0.25, 0.5097], ["Ni", "2e", 0.9225, 0.25, 0.0099], ["Ni", "2e", 0.9424, 0.25, 0.704], ["P", "2e", 0.0099, 0.25, 0.8795], ["P", "2e", 0.5465, 0.25, 0.7589], ["P", "2e", 0.6884, 0.25, 0.1104], ["P", "2e", 0.7008, 0.25, 0.4859], ["P", "2e", 0.9934, 0.25, 0.3715]], "relaxed_in": "r²SCAN", "starting_structure": "a calculated one from the Materials Project"}, "ground_state": {"method": "r²SCAN", "program": "our DFT code", "energy_above_hull_meV_per_atom": 0, "magnetic_order": "none"}, "notes_on_the_results": {"notes": ["Part of La 5d lies far down, among the s bands, which pull its lower mark down to −9.0 eV, so that isn't given as a value.", "Within 1.5 eV of the Fermi level the density of states, per eV and atom and averaged over about 0.1 eV, is highest (2.11) at the lower end of that range. Within 1.5 eV of the Fermi level it is lowest (0.35) at the upper end of that range."]}, "run_times": {"this_property": ["Our DFT code, r²SCAN single point with density of states (38 atoms, 120 k-points, 756-point k-mesh for the density of states): 12 min on 16 vCPUs (AMD EPYC)."]}}